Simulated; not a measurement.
{"formula": "Ti2Fe3Si", "space_group": "P6_3/mmc", "property": "orbital make-up of the electronic states", "method": {"name": "r²SCAN, with Löwdin's projections of the states", "program": "our DFT code", "known_error": "In our tests on 61 crystals, our DFT code and VASP agreed within 0.05 eV on a centre and 1 point on a share nine times in ten, but another choice of orbitals often changes a share by 10 to 60% of itself, and typically moves a centre by 0.1 eV, or by 0.3 for an early metal's d and 0.7 for a metal's p."}, "notes": ["Our DFT code projects the states on free atoms' orbitals, made orthogonal by Löwdin's method, and our own script averages over energy, so counts and shares are approximate.", "A shell's centre is the mean energy of the middle 80% of its filled states, over all its element's atoms, and its marks are the means around their 10% and 90% points. Its count includes its share of the bonds, so a formally empty shell has one too.", "Energies are from the Fermi level, and states are counted down to −12 eV, or −17 for Ti 3d and Si 3p. A shell may have gaps between its marks, so its centre is a mean and needn't be a level. Weight in a distant band can pull a mark far out, and the centre too.", "Densities of states are of both spins, and are converged to about 5%, except beside narrow peaks and in dips. Those at the Fermi level are averaged over about 0.1 eV, so beside a steep edge they take in its tail.", "The rest of the states lies in shells that aren't named, such as most elements' outer s, or in no orbital, as between the atoms. Most metals' empty p shells aren't projected on, so their neighbours' counts and shares take in part of that weight.", "The remaining notes are on the crystal's structure and ground state.", "r²SCAN can give a metal moments that are too large, or that the real one lacks, and can choose the wrong order."], "values": {"filled_shells": {"Ti 3d": {"electrons_per_atom": 2.9, "centre_eV": -2.01, "lower_mark_eV": -4.5, "upper_mark_eV": -0.6}, "Fe 3d": {"electrons_per_atom": 6.8, "centre_eV": -2.63, "lower_mark_eV": -4.5, "upper_mark_eV": -1.0}, "Si 3p": {"electrons_per_atom": 3.3, "centre_eV": -4.08, "lower_mark_eV": -6.2, "upper_mark_eV": -1.2}}, "states_at_the_fermi_level_per_eV_per_atom": 0.36, "mean_states_per_eV_per_atom_in_ranges_from_the_fermi_level": {"−1.5 to 0 eV": 0.78, "−0.3 to 0 eV": 0.38, "0 to 0.3 eV": 0.41, "0 to 1.5 eV": 1.02}, "shares_at_the_fermi_level_percent": {"Ti 3d": 43, "Fe 3d": 35, "Si 3p": 7, "the rest": 15}, "states_at_the_fermi_level_per_eV_per_atom_of_its_element": {"Ti 3d": 0.47, "Fe 3d": 0.25, "Si 3p": 0.15}}, "structure": {"cell": {"a": 4.785, "c": 7.809}, "sites": [["Ti", "4f", "1/3", "2/3", 0.0626], ["Fe", "6h", 0.8298, 0.6596, 0.25], ["Si", "2a", 0, 0, 0]], "relaxed_in": "r²SCAN", "starting_structure": "a calculated one from the Alexandria database"}, "ground_state": {"method": "r²SCAN", "program": "our DFT code", "energy_above_hull_meV_per_atom": 0, "magnetic_order": "ferrimagnetic"}, "notes_on_the_results": {"notes": ["Within 1.5 eV of the Fermi level the density of states, per eV and atom and averaged over about 0.1 eV, is highest (1.86) at +0.95 eV. Within 1.5 eV of the Fermi level it is lowest (0.36) at +0.05 eV."]}, "run_times": {"this_property": ["Our DFT code, r²SCAN single point with density of states (12 atoms, 405 k-points, 2,304-point k-mesh for the density of states, spin-polarised): 32 s on 16 vCPUs (AMD EPYC)."]}}